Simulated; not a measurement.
{"formula": "Li2ThBr6", "space_group": "P-31m", "property": "electric field gradients and quadrupole couplings", "method": {"name": "r²SCAN+rVV10", "program": "dft", "known_error": "In our tests on 74 crystals, 83 quadrupole couplings of various elements lay typically 10% from the measured ones, and within 25% four times in five, though small ones can be far off."}, "notes": ["The gradients are for atoms at rest. Vzz is the tensor's principal value of largest size. A coupling is the size of eQVzz/h, for the isotope's tabulated quadrupole moment Q (Stone, IAEA, INDC(NDS)-0833, 2021).", "Spin–orbit coupling is left out, which can move the gradients at and beside Th. In our tests it moved some heavy elements' by next to nothing, and Bi's in Bi₂Se₃ by over half.", "We haven't compared a gradient at Th with measurement, so the known error doesn't cover it.", "The remaining notes are on the crystal's structure and ground state.", "The gap of a halide in r²SCAN+rVV10 is typically 25 to 35% too narrow, by our tests.", "With spin–orbit coupling a gap in r²SCAN+rVV10 is usually too narrow, so it needn't be nearer the real one than the gap without."], "structure": {"cell": {"a": 6.921, "c": 6.333}, "sites": [["Li", "2c", "1/3", "2/3", 0], ["Th", "1a", 0, 0, 0], ["Br", "6k", 0.3433, 0, 0.2465]], "relaxed_in": "r²SCAN+rVV10", "starting_structure": "a guess, made by putting other elements into another crystal's structure, and relaxing or resizing it with learned potentials"}, "values": {"sites": {"Li": {"Vzz_1e21_V_per_m2": -0.006, "asymmetry": 0.0, "isotope": "7Li", "quadrupole_coupling_size_MHz": 0.0054, "highest_NQR_line_MHz": 0.0027}, "Th": {"Vzz_1e21_V_per_m2": 10.6, "asymmetry": 0.0, "isotope": "229Th", "quadrupole_coupling_size_MHz": 797, "highest_NQR_line_MHz": 239}, "Br": {"Vzz_1e21_V_per_m2": 3.24, "asymmetry": 0.39, "Vzz_axis": "towards a neighbouring Th", "isotope": "79Br", "quadrupole_coupling_size_MHz": 24.2, "highest_NQR_line_MHz": 12.4}}}, "ground_state": {"method": "r²SCAN+rVV10", "program": "dft", "energy_above_hull_meV_per_atom": 22, "magnetic_order": "none"}, "notes_on_the_results": {"notes": ["By Löwdin's projections, Br's p orbital along the axis of Vzz holds 1.74 electrons, and the two across it 1.84 each on average. These counts move charge from anions to cations, so they compare only between sites with like neighbours, and to about 0.03 electron. In our tests an imbalance of under 0.2 electron followed the gradient poorly."]}, "run_times": {"this_property": ["r²SCAN+rVV10 single point with electric field gradients (9 atoms, 150 k-points): 15 s on 4 vCPUs (Intel Xeon).", "r²SCAN+rVV10 single point (9 atoms, 150 k-points): 23 s on 4 vCPUs (Intel Xeon).", "Together these used 2.5 vCPU-minutes."]}}